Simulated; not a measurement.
{"material": "amorphous Zn₆₉In₁₆Mg₁₅ oxide", "family": "amorphous oxide semiconductors", "design": {"base": "Zn", "second": "In", "second_percent": 16, "third": "Mg", "third_percent": 15, "fourth": null, "fourth_percent": 0}, "nominal_atomic_percent": {"In": 7.69, "Mg": 7.21, "O": 51.92, "Zn": 33.17}, "method": "One cell of this glass, which learned potentials quenched from the melt and DFT then relaxed. One cell's values scatter about the glass's. Springs kept the hot anions from pairing. So fast a quench leaves more disorder than a real glass has, and the composition may really crystallise or unmix. VASP then calculated the cells in r²SCAN+rVV10 at one k-point, without spin. A cell counts as relaxed if no force is over 0.15 eV/Å. A learned potential proposes how the ions follow a strain or a field, and directions in which it slides are pinned. That can leave one cell's modulus a fifth too high. The moduli are Voigt's averages, an upper bound. Neighbours are counted within 1.32 times the cation's usual distance to its three nearest anions, and their means are over the cations. The mean bond length averages each kind of bond's median. The formation energy is from the elements' crystals and molecules, whose runs had their own cutoff and k-meshes, with no correction. The electrons' responses are plain r²SCAN's. The spectrum is of independent electrons on a finer mesh, with the empty bands raised by HSE06's shift. Tauc's line is fitted where α is 30,000 to 200,000 per cm, and no gap is given where it ends well below the cells' lowest transitions. The index is at 633 nm, from ε∞ in a finite field, with that spectrum's dispersion.", "check_against_measurements": {"summary": "Against measurements on dense films and bulk glasses of oxides and oxynitrides, this method's mean error, and its root-mean-square error in a change, were: density 1% low and 5% (45 cases); Young's modulus 18% low and 21% (29 cases); index 1% high and 3% (34 cases); dielectric constant κ 3% low and 37% (76 cases); Tauc gap 13% low and 23% (31 cases, and 1 with no value). Over amorphous materials of all sorts, they were 1% high and 2% for 50 bond lengths, and 1% high and 13% for 53 coordination numbers. No formation energy or thermal conductivity was compared.", "properties": {"density": {"bar": "met", "least_change_taken_as_resolved": "12%"}, "Young's modulus": {"bar": "missed, with an error in a change of 21% (23% among films), against a bar of 11% and 64% for predicting no change", "least_change_taken_as_resolved": "26%"}, "refractive index": {"bar": "missed, with an error in a change of 4.1% among films, against a bar of 3.5% and 19% for predicting no change", "least_change_taken_as_resolved": "7%"}, "dielectric constant κ": {"bar": "missed, with an error in a change of 37% (45% among films), against a bar of 15% and 90% for predicting no change", "least_change_taken_as_resolved": "57%"}, "mean bond length": {"bar": "missed, with an error in a change of 2.7% among films, against a bar of 2% and 22% for predicting no change", "least_change_taken_as_resolved": "4%"}, "mean coordination number": {"bar": "missed, with an error in a change of 13% (15% among films), against a bar of 10% and 69% for predicting no change", "least_change_taken_as_resolved": "17%"}}}, "atoms_in_the_cell": {"In": 8, "Mg": 7, "O": 53, "Zn": 34}, "density_g_per_cm3": 5.466, "youngs_modulus_gpa": 98.059, "mean_coordination": 4.347, "mean_bond_length_angstrom": 2.02, "formation_energy_ev_per_atom": -1.754, "bulk_modulus_gpa": 108.522, "shear_modulus_gpa": 36.334, "failures": [], "structure_from_the_learned_potential": {"cubic_cell_side_angstrom": 10.821, "positions_angstrom": {"In": [[0.72, 3.476, 2.212], [0.217, 9.143, 3.12], [6.817, 10.723, 7.28], [2.15, 1.039, 4.039], [5.407, 1.691, 1.973], [3.45, 0.291, 7.932], [9.89, 9.327, 6.227], [1.384, 3.344, 6.23]], "Mg": [[8.252, 0.929, 9.958], [7.104, 2.539, 4.448], [0.725, 2.43, 9.575], [10.155, 5.02, 7.46], [1.847, 7.7, 8.112], [4.841, 7.926, 8.229], [3.837, 7.015, 0.115]], "O": [[9.477, 10.459, 2.407], [0.625, 8.774, 9.337], [10.248, 0.109, 7.489], [2.52, 4.681, 2.54], [3.364, 9.07, 7.484], [1.582, 1.514, 1.914], [8.226, 4.79, 7.733], [5.227, 0.341, 9.099], [3.33, 6.645, 8.988], [5.478, 8.103, 10.385], [6.511, 0.859, 3.593], [1.572, 9.692, 1.587], [1.362, 3.799, 0.027], [8.552, 6.953, 10.137], [10.119, 7.816, 1.477], [4.014, 2.021, 3.676], [7.134, 6.279, 2.08], [5.129, 3.371, 8.362], [6.914, 1.803, 0.337], [1.036, 8.273, 6.386], [5.109, 0.706, 6.425], [9.151, 7.551, 7.194], [1.642, 7.411, 3.679], [4.174, 7.711, 1.969], [8.936, 2.684, 5.217], [0.922, 2.738, 4.288], [1.884, 6.708, 0.608], [7.906, 5.844, 4.874], [0.415, 10.725, 4.556], [9.733, 2.335, 2.355], [0.04, 3.131, 7.832], [2.071, 0.874, 9.471], [10.212, 5.147, 2.653], [4.733, 5.205, 0.103], [6.58, 8.766, 7.777], [3.381, 10.037, 4.214], [0.497, 6.128, 8.519], [9.832, 8.071, 4.453], [10.189, 1.146, 10.308], [4.699, 5.583, 4.129], [8.157, 10.431, 5.617], [7.326, 8.802, 2.708], [5.67, 6.242, 7.449], [4.123, 2.438, 0.47], [4.443, 10.694, 1.253], [2.573, 1.522, 6.395], [7.785, 1.629, 8.103], [3.253, 4.194, 5.969], [6.624, 3.485, 2.657], [7.721, 9.916, 10.491], [6.037, 3.529, 5.723], [0.101, 5.068, 5.692], [8.203, 4.44, 0.379]], "Zn": [[8.185, 2.817, 1.434], [10.061, 1.467, 4.158], [8.177, 7.403, 3.742], [0.355, 10.649, 9.112], [5.648, 10.077, 10.653], [5.423, 2.163, 9.829], [0.918, 8.392, 0.342], [9.482, 1.812, 7.031], [4.935, 0.352, 4.575], [8.644, 9.166, 1.176], [0.464, 6.85, 5.197], [9.974, 7.544, 8.926], [8.155, 5.154, 9.517], [4.594, 5.149, 8.87], [6.338, 4.807, 1.008], [3.245, 4.096, 0.789], [3.333, 6.561, 3.235], [2.53, 9.152, 5.665], [6.044, 7.853, 1.611], [10.632, 0.795, 1.34], [6.962, 3.335, 7.434], [7.911, 10.36, 3.711], [1.426, 5.516, 9.99], [0.853, 6.349, 2.22], [3.595, 3.882, 3.994], [6.511, 5.203, 3.683], [7.534, 6.578, 6.814], [7.325, 8.269, 9.459], [3.379, 9.417, 2.294], [9.461, 4.557, 4.5], [8.983, 6.124, 1.267], [4.931, 5.271, 6.026], [2.819, 0.899, 0.499], [4.405, 2.608, 6.523]]}}, "structure_relaxed_by_dft": {"cubic_cell_side_angstrom": 10.811, "positions_angstrom": {"In": [[0.719, 3.47, 2.22], [0.222, 9.126, 3.123], [6.823, 10.726, 7.27], [2.154, 1.034, 4.045], [5.404, 1.688, 1.974], [3.45, 0.292, 7.924], [9.879, 9.326, 6.213], [1.384, 3.34, 6.228]], "Mg": [[8.25, 0.933, 9.95], [7.096, 2.526, 4.445], [0.732, 2.428, 9.572], [10.154, 4.992, 7.471], [1.834, 7.698, 8.107], [4.822, 7.917, 8.215], [3.835, 7.005, 0.108]], "O": [[9.48, 10.434, 2.396], [0.621, 8.772, 9.332], [10.218, 0.106, 7.488], [2.507, 4.682, 2.543], [3.342, 9.06, 7.486], [1.591, 1.517, 1.922], [8.229, 4.781, 7.722], [5.217, 0.353, 9.091], [3.319, 6.637, 8.978], [5.464, 8.099, 10.363], [6.508, 0.858, 3.581], [1.566, 9.692, 1.585], [1.354, 3.794, 0.036], [8.532, 6.959, 10.134], [10.12, 7.798, 1.477], [4.013, 2.019, 3.674], [7.138, 6.268, 2.089], [5.118, 3.369, 8.346], [6.913, 1.795, 0.345], [1.021, 8.261, 6.384], [5.111, 0.703, 6.418], [9.111, 7.588, 7.207], [1.645, 7.414, 3.688], [4.175, 7.695, 1.955], [8.921, 2.678, 5.215], [0.921, 2.728, 4.292], [1.889, 6.702, 0.604], [7.902, 5.848, 4.88], [0.415, 10.707, 4.559], [9.733, 2.327, 2.364], [0.046, 3.123, 7.835], [2.071, 0.876, 9.462], [10.205, 5.137, 2.658], [4.737, 5.205, 0.106], [6.535, 8.777, 7.749], [3.373, 10.022, 4.211], [0.486, 6.129, 8.514], [9.817, 8.063, 4.451], [10.181, 1.153, 10.304], [4.696, 5.584, 4.136], [8.151, 10.441, 5.601], [7.314, 8.801, 2.678], [5.674, 6.237, 7.456], [4.126, 2.441, 0.478], [4.443, 10.685, 1.256], [2.567, 1.518, 6.39], [7.778, 1.637, 8.106], [3.243, 4.203, 5.971], [6.623, 3.479, 2.659], [7.719, 9.908, 10.456], [6.032, 3.526, 5.711], [0.095, 5.051, 5.697], [8.21, 4.434, 0.375]], "Zn": [[8.194, 2.811, 1.435], [10.05, 1.461, 4.161], [8.166, 7.4, 3.721], [0.353, 10.645, 9.103], [5.636, 10.067, 10.635], [5.424, 2.173, 9.82], [0.921, 8.384, 0.339], [9.475, 1.821, 7.025], [4.942, 0.328, 4.57], [8.638, 9.152, 1.15], [0.456, 6.83, 5.198], [9.959, 7.547, 8.924], [8.135, 5.168, 9.505], [4.606, 5.147, 8.872], [6.337, 4.787, 1.016], [3.246, 4.096, 0.795], [3.337, 6.559, 3.231], [2.522, 9.136, 5.66], [6.045, 7.834, 1.588], [10.64, 0.781, 1.339], [6.955, 3.336, 7.427], [7.91, 10.353, 3.689], [1.431, 5.505, 9.975], [0.862, 6.341, 2.22], [3.592, 3.884, 3.993], [6.509, 5.195, 3.692], [7.532, 6.569, 6.8], [7.314, 8.267, 9.414], [3.379, 9.401, 2.286], [9.446, 4.551, 4.497], [8.982, 6.116, 1.264], [4.924, 5.267, 6.037], [2.817, 0.897, 0.5], [4.4, 2.599, 6.497]]}}, "run_times": ["melt and quench on the learned potential PET-MAD-S 1.6 (with VASP's single points, to correct its pressure), 6 runs (100 to 104 atoms): 2,836 to 5,790 s each on 16 vCPUs (AMD EPYC).", "r²SCAN+rVV10 relaxation in VASP, 6 runs (100 to 104 atoms): 881 to 1,688 s each on 16 vCPUs (AMD EPYC).", "r²SCAN response to a field in VASP, 4 runs (100 to 104 atoms): 1,581 to 3,128 s each on 16 vCPUs (AMD EPYC, Intel Xeon).", "r²SCAN+rVV10 force constants in VASP, 4 runs (100 to 104 atoms): 1,539 to 2,144 s each on 16 vCPUs (AMD EPYC, Intel Xeon).", "r²SCAN+rVV10 elastic constants in VASP, 6 runs (100 to 104 atoms): 3,055 to 3,998 s each on 16 vCPUs (AMD EPYC).", "HSE06 levels in VASP, 4 runs (100 to 104 atoms): 282 to 519 s each on 16 vCPUs (AMD EPYC).", "r²SCAN optical spectrum in VASP, 4 runs (100 to 104 atoms): 2,471 to 4,031 s each on 16 vCPUs (AMD EPYC)."]}